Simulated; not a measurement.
{"formula": "Sr2Au3Ga4Sb", "space_group": "P-4m2", "property": "Mössbauer parameters", "of": {"nucleus": "121Sb"}, "method": {"name": "r²SCAN", "program": "dft", "known_error": "In our tests its isomer shifts missed 16 measured ones by 0.5 mm/s on average, and its quadrupole couplings missed 83 measured ones of various elements, three of them Sb's, by 10% in the median."}, "notes": ["The parameters are for atoms at rest. Velocities are for the γ ray of 37.13 keV. The coupling is eQVzz, for the ground level's tabulated quadrupole moment Q of −543 mb (Stone, IAEA, INDC(NDS)-0833, 2021).", "The isomer shift is against InSb, from the density at the nucleus by a straight line that is fitted to the measured shifts of 16 sites. In our tests that line put InSb itself at +0.47 mm/s, and not at zero. How well it ranks similar crystals hasn't been tested.", "Spin–orbit coupling is left out, which can move the gradients at and beside Au and Sb. In our tests it moved some heavy elements' by next to nothing, and Bi's in Bi₂Se₃ by over half."], "structure": {"cell": {"a": 4.51, "c": 10.972}, "sites": [["Sr", "2g", 0, 0.5, 0.2583], ["Au", "1a", 0, 0, 0], ["Au", "2g", 0, 0.5, 0.6224], ["Ga", "1c", 0.5, 0.5, 0.5], ["Ga", "1d", 0, 0, 0.5], ["Ga", "2g", 0, 0.5, 0.8528], ["Sb", "1b", 0.5, 0.5, 0]], "relaxed_in": "r²SCAN", "starting_structure": "a calculated one from the Alexandria database"}, "values": {"sites": {"Sb": {"isomer_shift_mm_per_s": -1.72, "quadrupole_coupling_mm_per_s": 9.62, "Vzz_1e21_V_per_m2": -21.9, "asymmetry": 0, "Vzz_axis": "along c"}}}, "ground_state": {"method": "r²SCAN", "program": "dft", "energy_above_hull_meV_per_atom": 68, "magnetic_order": "none"}, "notes_on_the_results": {"notes": ["By Löwdin's projections, Sb's valence shell holds 1.51 s and 3.23 p electrons, of which the p orbital along the axis of Vzz holds 1.16 electrons, and the two across it 1.03 each on average. These counts move charge from anions to cations, so they compare only between sites with like neighbours, and to about 0.03 electron. In our tests an imbalance of under 0.2 electron followed the gradient poorly. In a few test crystals an s electron was worth about −19 mm/s of shift, and a p electron +1."]}, "run_times": {"this_property": ["r²SCAN single point with electric field gradients (10 atoms, 1,690 k-points): 25 s on 16 vCPUs (AMD EPYC).", "r²SCAN single point with electric field gradients (10 atoms, 784 k-points): 45 s on 4 vCPUs (AMD EPYC).", "r²SCAN single point (10 atoms, 384 k-points): 61 s on 4 vCPUs (Intel Xeon).", "Together these used 14 vCPU-minutes."]}}